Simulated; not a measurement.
{"formula": "LiTa6O15", "space_group": "Pmc2_1", "property": "plasma frequency and Fermi velocity", "method": {"name": "r²SCAN", "program": "The DFT code and BoltzTraP2 26.3.1", "known_error": "In our tests on 28 metals, its plasma frequencies missed the measured ones by 13% in the median and were mostly too high, most of all in the magnets Fe and FeSn, at 1.7 and 2.6 times the measured."}, "caution": "Some of these results are doubtful; see the notes after them.", "values": {"plasma_frequency_eV": null, "rms_fermi_velocity_1e5_m_per_s": null, "resistivity_times_mean_free_path_1e-16_ohm_m2": null}, "structure": {"cell": {"a": 3.861, "b": 8.984, "c": 16.851}, "sites": [["Li", "2a", 0, 0.1542, 0.0208], ["Ta", "2b", 0.5, 0.0486, 0.1362], ["Ta", "2b", 0.5, 0.1843, 0.8255], ["Ta", "2b", 0.5, 0.1866, 0.4428], ["Ta", "2b", 0.5, 0.3157, 0.6321], ["Ta", "2b", 0.5, 0.3967, 0.0131], ["Ta", "2b", 0.5, 0.3991, 0.2521], ["O", "2a", 0, 0.0526, 0.1258], ["O", "2a", 0, 0.1882, 0.4429], ["O", "2a", 0, 0.1776, 0.8196], ["O", "2a", 0, 0.315, 0.6344], ["O", "2a", 0, 0.3769, 0.0193], ["O", "2b", 0.5, 0.004, 0.8892], ["O", "2b", 0.5, 0.1299, 0.5579], ["O", "2b", 0.5, 0.1278, 0.7072], ["O", "2b", 0.5, 0.1807, 0.0442], ["O", "2b", 0.5, 0.1986, 0.2159], ["O", "2b", 0.5, 0.3352, 0.9053], ["O", "2b", 0.5, 0.3386, 0.3572], ["O", "2b", 0.5, 0.3861, 0.5141], ["O", "2b", 0.5, 0.3862, 0.7528], ["O", "2b", 0.5, 0.4526, 0.135]], "relaxed_in": "r²SCAN", "starting_structure": "a calculated one from the Materials Project"}, "ground_state": {"method": "r²SCAN", "program": "dft", "energy_above_hull_meV_per_atom": 91, "magnetic_order": "none"}, "notes_on_the_results": {"notes": ["BoltzTraP2 interpolated the bands from 180 irreducible k-points. The sums over the Fermi surface are at 300 K, without spin–orbit coupling. The plasma frequency is Drude's, unscreened. All electrons are taken to have one mean free path λ, which isn't calculated. Correlations that make electrons heavier are left out. The figures below failed a check, so they are only a guide, and aren't given as values.", "The plasma frequency is 2.97 eV along a, 0.01 along c and 0.01 along b, with a root mean square of 1.72. The root-mean-square velocity is 8.81 × 10⁵ m/s. On their own k-mesh, these sums have 0.019 states per eV and atom at the Fermi level.", "The resistivity times λ is 48.9 × 10⁻¹⁶ Ω m² along a, over 100000 along c and over 100000 along b, with a harmonic mean of 147. A product of over 999 isn't given as a value, since it is only rough, and the k-mesh's noise can make it far too low.", "With under 0.02 states per eV and atom at the Fermi level the sums are unsure, since the k-meshes may miss or misjudge such small pockets of carriers.", "A plasma frequency under 0.2 eV may be mostly the k-mesh's noise.", "The remaining notes are on the crystal's structure and ground state.", "The crystal's relaxation moved far from the starting structure."]}, "run_times": {"this_property": ["r²SCAN single point with band energies, 5 runs (44 atoms, 80 k-points): from 45 s (bands at 38 k-points) to 4.2 min (bands at 320 k-points) on 16 vCPUs (AMD EPYC), summing to 12 min.", "BoltzTraP2, band interpolation and Boltzmann transport, 3 runs (44 atoms, 2 bands): from 2 s (38 irreducible k-points) to 2 s (180 irreducible k-points) on 4 vCPUs (AMD EPYC), summing to 6 s.", "Together these used 3.2 vCPU-hours."]}}